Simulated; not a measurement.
{"formula": "CaSiO3", "space_group": "P-1", "property": "point defect", "of": {"defect": "Ca vacancy", "site": ["Ca", "2i", 0.0289, 0.2509, 0.0054]}, "method": {"name": "r²SCAN supercell at one k-point, searched from several starting structures in PBEsol, corrected for its size, and set against HSE06's band edges", "program": "VASP 6.6.1, with our DFT code for the band edges and the permittivity, and pydefect 0.10.1 for the correction", "known_error": "This sort of defect wasn't checked systematically, but donors' levels deeper than 0.1 eV were 0.4 eV from measured ones on average, and anion vacancies' 0.6 eV, and localised holes were up to 0.8 eV too deep; formation energies were 0.5 eV off for Schottky and Frenkel pairs, nearly all in halides, and a like calculation of neutral oxygen vacancies was 0.8 eV off."}, "notes": ["The remaining notes are on the crystal's structure and ground state.", "The gap in r²SCAN is typically 20 to 30% too narrow, by our tests."], "caution": "Some of these results are doubtful; see the notes after them.", "structure": {"cell": {"a": 7.075, "b": 7.32, "c": 7.925, "alpha": 103.42, "beta": 95.33, "gamma": 90.05}, "sites": [["Ca", "2i", 0.0289, 0.2509, 0.0054], ["Ca", "2i", 0.2602, 0.9235, 0.6996], ["Ca", "2i", 0.2633, 0.4293, 0.7039], ["Si", "2i", 0.2302, 0.5462, 0.3152], ["Si", "2i", 0.2308, 0.1119, 0.3149], ["Si", "2i", 0.4434, 0.7763, 0.103], ["O", "2i", 0.0346, 0.5634, 0.1983], ["O", "2i", 0.0357, 0.036, 0.1963], ["O", "2i", 0.2348, 0.1266, 0.5183], ["O", "2i", 0.2358, 0.6328, 0.5199], ["O", "2i", 0.2724, 0.3208, 0.2801], ["O", "2i", 0.2998, 0.731, 0.9288], ["O", "2i", 0.3298, 0.2267, 0.9021], ["O", "2i", 0.4063, 0.6293, 0.2296], ["O", "2i", 0.4075, 0.9877, 0.2273]], "relaxed_in": "r²SCAN", "starting_structure": "a measured one from the Crystallography Open Database"}, "values": {"host_band_gap_eV": 6.66, "stable_charges": null, "transition_levels": [{"charges": "0/-1", "above_valence_band_eV": null, "below_conduction_band_eV": null}, {"charges": "-1/-2", "above_valence_band_eV": 2.68, "below_conduction_band_eV": 3.99, "kind": "hole localised at the defect"}], "formation_energy_with_fermi_level_at_valence_band_top_eV": {"+2": 2.56, "+1": 3.3, "0": null, "-1": 5.41, "-2": 8.08}, "formation_energy_with_fermi_level_in_mid_gap_eV": 1.42, "growth_for_these_energies": {"favours_the_defect": "most", "chemical_potentials_from_elements_at_0_K_eV": {"Ca": -6.22}, "in_equilibrium_with": ["O₂ gas at 1000 K and 1 bar", "solid SiO₂ from the Materials Project"]}, "opposite_growth": {"chemical_potentials_from_elements_at_0_K_eV": {"Ca": -2.19}, "in_equilibrium_with": ["elemental Si", "solid Ca₈Si₅O₁₈ from the Materials Project"], "adds_to_formation_energy_eV": 4.03}, "unpaired_electrons": {"-1": 1, "-2": 0}, "capture_of_a_carrier": {"charge_before": -1, "captures": "electron", "zero_phonon_line_eV": 3.99, "relaxation_energy_eV": 1.23, "mean_phonon_energy_meV": 69, "huang_rhys_factor": 17.9, "classical_barrier_to_nonradiative_capture_eV": 1.53, "emission_peak_if_radiative_eV": 2.75, "emission_width_at_300_K_eV": 0.74}}, "ground_state": {"method": "r²SCAN", "program": "our DFT code", "energy_above_hull_meV_per_atom": 0, "magnetic_order": "none"}, "notes_on_the_results": {"notes": ["Charges from +4 to −2 were calculated, in a supercell of 60 atoms whose images lie 9.5 Å apart. There, at one mean-value k-point, away from Γ, VASP relaxed 56 defect structures with PBEsol, and then, with r²SCAN, the best at each charge that the defect held. A relaxation stops, often at its first step in the second functional, once it is predicted to gain under 4 meV more in the first or 8 meV in the second, and that gain is counted. One that runs out of steps may have up to 50 meV left. The size correction (after Kumagai and Oba) uses a static permittivity of 6.8 to 7.3 by axis. Of three sites it is on the one that is lowest at a charge of −2, by 0.35 and 0.67 eV in PBEsol. Its other charges were started only there, and on another site its levels may differ.", "Aligned by the mean electrostatic potential, HSE06's valence-band top lies 0.80 eV below r²SCAN's, and its conduction-band bottom 0.30 eV above r²SCAN's, whose gap is 5.56 eV with the supercell's settings. Unless it is said below, a deep level stays put while those edges move, so its depth changes by that edge's shift.", "The level (0/−1) isn't given: a further hole may well be held like the one before it, but this method can't show how deeply. At the level (−1/−2) the hole is localised on a pair of O that were 2.69 Å apart. Its energy is taken from the orbital that it empties, in the distorted cell with that orbital filled, since r²SCAN would spread it out, and moves with the valence-band top from r²SCAN to HSE06.", "At a charge of −2, its 7 nearest O (at first 2.34 to 2.60 Å away) move by up to 0.3 Å outwards. At a charge of +1, with one unpaired electron and 71% of the atoms' spin on one O, one O atom nearby moves 3.3 Å, into the empty site, and then has 1 O at 1.37 Å, while one other O atom moves 3.2 Å towards the site. At a charge of +2, one O atom nearby moves 3.6 Å, into the empty site, and then has 1 O at 1.46 Å and 1 Si at 1.71 Å, while one other O atom moves 2.5 Å towards the site, and 3 atoms have between them formed 2 O–O bonds of 1.46 Å. At a charge of −1 the defect has the localised hole. It is shared by two O, which close from 2.69 to 2.47 Å and hold 63% and 29% of its orbital.", "At a charge of −1 the defect can capture an electron from the conduction-band bottom, which frees 3.99 eV. The atoms then move, by 2.3 amu^½ Å in mass-weighted distance, and give 1.23 eV to phonons, so the emission peaks at 2.75 eV. Of that relaxation, 0.35 eV is the correction for the cell's size, mostly for the ions' polarisation beyond it. The motion and its forces are only those within the cell. By the forces that set off that motion, the phonons' mean energy is 69 meV, and so the Huang–Rhys factor is 18. That makes the band 0.69 eV wide at half its height in the cold, and 0.74 eV at 300 K. The two states' parabolas cross 1.5 eV up, which is the classical barrier to capture without light. Any error in HSE06's gap passes into these energies. Stiff modes rule the phonons' mean energy, so the Huang–Rhys factor is a lower bound. In our tests in GaN, this method's emission peaks were 0.15 to 0.9 eV too low.", "At a charge of +2 and 0 at least one starting structure didn't settle, or rearranged the whole cell, and is left out. At a charge of 0 or above, the vacancy's holes can bond the anions around it in many ways. So further starting structures brought those anions together, or moved one towards the empty site. The most promising new structures, if any, were also relaxed in r²SCAN, and count where it finds them clearly lower. A still lower one isn't ruled out.", "These further numbers aren't settled. By r²SCAN's own states, at +4, +3, +2, +1, 0, −1 and −2, without the trapped one, the metastable (0/−1) lies 1.32 eV above the valence-band top, and (+1/−2) lies 1.59 eV above the valence-band top. A carrier in a wide orbital is counted from its band edge there, and moves with it from r²SCAN to HSE06. The energy of so spread a hole depends on the cell. At its one k-point, the perfect crystal's highest filled level lies 0.05 eV below the valence-band top.", "By this method a hole also traps itself in the perfect crystal, by 1.13 eV, so no more than the rest of its depth binds it to the defect. Whether a charge more positive than 0 is stable isn't known, since that turns on an energy that this method can't give.", "These numbers aren't settled, and are only for information. The charges that came out stable are +2, +1, −1 and −2. With the Fermi level at the valence-band top, the formation energy came out at 6.89 eV at a charge of +4 and 5.16 eV or less at 0. A bound isn't a run's energy, but that of the next charge with a weakly bound carrier added. Counted from the valence-band top, the runs put the level (+2/+1) at 0.74 eV and the level (+1/−1) at 1.05 eV.", "O₂ is taken as no richer than at 1000 K and 1 bar, and all else is at 0 K. With the Fermi level less than 2.62 eV below the conduction-band bottom its energy is below zero, so it would form until it had pushed the Fermi level back.", "The size correction reaches 1.6 eV, so the energy at a charge of −2 is less sure. Only the nearest neighbours are listed, so longer bonds may be left out. HSE06 often makes so wide a gap too narrow, by a few tenths of an eV or, in the widest, by over 2 eV, so levels may lie further from one edge or both than is given, and one just inside the true gap may be missed. The edges' error also passes into the formation energies of charged states, and of those with a shallow or localised carrier."]}, "run_times": {"this_property": ["Our DFT code, r²SCAN single point (30 atoms, 24 k-points): 17 s on 4 vCPUs (AMD EPYC).", "Our DFT code, HSE06 single point with band energies (30 atoms, 18 k-points, bands at 1 k-point): 2.3 min on 16 vCPUs (AMD EPYC).", "Our DFT code, r²SCAN single point with band energies (30 atoms, 48 k-points, bands at 4 k-points): 10 s on 16 vCPUs (AMD EPYC).", "Our DFT code, r²SCAN DFPT Γ-point phonons, permittivity and Born charges with their ground state (30 atoms, 24 k-points, further k-points of its own for the field's response): 79 s on 16 vCPUs (Intel Xeon).", "pydefect, finite-size charge corrections, 46 runs: 2 to 5 s each on 4 vCPUs, summing to 1.9 min.", "Its runs, timed or not, include those on the perfect crystal, and any on an element, but not those behind its hull of competing phases."]}}